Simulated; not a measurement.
{"formula": "Rb2Mg5As4", "space_group": "Cmcm", "property": "point defect", "of": {"defect": "Se on As's site", "site": ["As", "8f", 0, 0.2726, 0.0964]}, "method": {"name": "r²SCAN+rVV10 supercell at one k-point, searched from several starting structures in PBEsol, corrected for its size, and set against HSE06's band edges", "program": "VASP 6.6.1, with our DFT code for the band edges and the permittivity, and pydefect 0.10.1 for the correction"}, "notes": ["Charges from +1 to −1 were calculated, in a supercell of 66 atoms whose images lie 12.2 Å apart. There, at one mean-value k-point, away from Γ, VASP relaxed eleven defect structures with PBEsol, and then, with r²SCAN+rVV10, the best at each charge that the defect held. A relaxation stops, often at its first step in the second functional, once it is predicted to gain under 4 meV more in the first or 8 meV in the second, and that gain is counted. One that runs out of steps may have up to 50 meV left. The size correction (after Kumagai and Oba) uses a static permittivity of 11.1 to 12.8 by axis. Of two sites it is on the one that is lowest at a charge of +1, by 0.00 eV in PBEsol. Its other charges were started only there, and on another site its levels may differ.", "Only the nearest neighbours are listed, so longer bonds may be left out.", "The remaining notes are on the crystal's structure and ground state.", "The gap in r²SCAN+rVV10 is typically 20 to 30% too narrow, by our tests."], "caution": "Some of these results are doubtful; see the notes after them.", "structure": {"cell": {"a": 12.218, "b": 7.332, "c": 12.309}, "sites": [["Rb", "8e", 0.2123, 0, 0], ["Mg", "4c", 0, 0.0061, 0.25], ["Mg", "8f", 0, 0.3588, 0.6093], ["Mg", "8g", 0.1441, 0.3741, 0.25], ["As", "8f", 0, 0.2726, 0.0964], ["As", "8g", 0.1567, 0.7452, 0.25]], "relaxed_in": "r²SCAN+rVV10", "starting_structure": "a guess, made by putting other elements into another crystal's structure, and relaxing or resizing it with learned potentials"}, "values": {"host_band_gap_eV": 2.1, "stable_charges": [1, 0], "transition_levels": [{"charges": "+1/0", "above_valence_band_eV": 2.09, "below_conduction_band_eV": 0.02, "kind": "shallow donor"}], "formation_energy_with_fermi_level_at_valence_band_top_eV": {"+1": -0.92, "0": 1.17}, "formation_energy_with_fermi_level_in_mid_gap_eV": 0.13, "growth_for_these_energies": {"favours_the_defect": "most", "chemical_potentials_from_elements_at_0_K_eV": {"Se": -3.03, "As": -1.95}, "in_equilibrium_with": ["elemental Mg", "solid Rb₂Mg₃Se₄ (structure by analogy)"]}}, "ground_state": {"method": "r²SCAN+rVV10", "program": "our DFT code", "energy_above_hull_meV_per_atom": 0, "magnetic_order": "none"}, "notes_on_the_results": {"notes": ["Aligned by the mean electrostatic potential, HSE06's valence-band top lies 0.23 eV below r²SCAN+rVV10's, and its conduction-band bottom 0.08 eV below r²SCAN+rVV10's, whose gap is 1.95 eV with the supercell's settings. Unless it is said below, a deep level stays put while those edges move, so its depth changes by that edge's shift.", "The level (+1/0) is shallow: no deeper state of its electron was found by a search that began in PBEsol, and a hydrogen-like model with a calculated band mass of 0.16 free-electron masses binds it by roughly 0.016 eV.", "At a charge of +1, it has 5 Mg at 2.68 to 2.85 Å and 2 Rb at 3.56 Å, where As had 5 Mg at 2.61 to 2.72 Å and 2 Rb at 3.48 Å.", "At a charge of −1 the extra electrons spread widely from each of the search's usual starting structures that settled in PBEsol, whose conduction band lies too low. So four distorted starting structures were relaxed again at a k-point where that band lies 0.18 eV higher. The lowest structure that kept those electrons localised wasn't the best at that charge back at the usual k-point. A DX centre isn't ruled out.", "With the Fermi level at the valence-band top, the formation energy is 4.19 eV at a charge of −1. By these runs that charge is never stable, and in a larger cell the defect may not keep it.", "With the Fermi level less than 0.92 eV above the valence-band top its energy is below zero, so it would form until it had pushed the Fermi level back."], "on_the_method": {"known_error": "Twenty donors' levels were 0.15 eV from measured ones on average, but the seven deeper than 0.1 eV were 0.4 off and the worst 1.4; formation energies were 0.5 eV off for Schottky and Frenkel pairs, nearly all in halides, and a like calculation of neutral oxygen vacancies was 0.8 eV off."}}, "run_times": {"this_property": ["Our DFT code, r²SCAN single point (22 atoms, 16 k-points): 16 s on 4 vCPUs (Intel Xeon).", "Our DFT code, r²SCAN single point (22 atoms, 81 k-points): 9 s on 16 vCPUs (AMD EPYC).", "Our DFT code, r²SCAN single point with band energies, 2 runs (22 atoms, 16 k-points): 6 s (bands at 17 k-points) and 18 s (bands at 43 k-points) on 16 vCPUs.", "Our DFT code, r²SCAN single point with band energies, 2 runs (22 atoms): 28 s (16 k-points, bands at 8 k-points) and 37 s (32 k-points, bands at 4 k-points) on 4 vCPUs (Intel Xeon).", "Our DFT code, HSE06 single point with band energies (22 atoms, 24 k-points, bands at 1 k-point): 1.9 min on 32 vCPUs (Intel Xeon).", "Our DFT code, r²SCAN DFPT Γ-point phonons, permittivity and Born charges with their ground state (22 atoms, 32 k-points, further k-points of its own for the field's response): 2.5 min on 16 vCPUs (AMD EPYC).", "pydefect, finite-size charge corrections, 12 runs: 2 to 3 s each on 4 vCPUs (AMD EPYC), summing to 27 s.", "Its runs, timed or not, include those on the perfect crystal, and any on an element, but not those behind its hull of competing phases."]}}